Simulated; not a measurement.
{"formula": "Y3Zn2", "space_group": "P4/mmm", "property": "orbital make-up of the electronic states", "method": {"name": "r²SCAN, with Löwdin's projections of the states", "program": "our DFT code", "known_error": "In our tests on 61 crystals, our DFT code and VASP agreed within 0.05 eV on a centre and 1 point on a share nine times in ten, but another choice of orbitals often changes a share by 10 to 60% of itself, and typically moves a centre by 0.1 eV, or by 0.3 for an early metal's d and 0.7 for a metal's p."}, "notes": ["Our DFT code projects the states on free atoms' orbitals, made orthogonal by Löwdin's method, and our own script averages over energy, so counts and shares are approximate.", "A shell's centre is the mean energy of the middle 80% of its filled states, over all its element's atoms, and its marks are the means around their 10% and 90% points. Its count includes its share of the bonds, so a formally empty shell has one too.", "In our tests against measurement (in arXiv:1505.05245 and arXiv:2007.11150), r²SCAN put the d states of Zn and Cd 1.6 to 3.2 eV too high.", "Energies are from the Fermi level, and states are counted down to −17 eV. A shell may have gaps between its marks, so its centre is a mean and needn't be a level. Weight in a distant band can pull a mark far out, and the centre too.", "Densities of states are of both spins, and are converged to about 5%, except beside narrow peaks and in dips. Those at the Fermi level are averaged over about 0.1 eV, so beside a steep edge they take in its tail.", "The rest of the states lies in shells that aren't named, such as most elements' outer s, or in no orbital, as between the atoms. Most metals' empty p shells aren't projected on, so their neighbours' counts and shares take in part of that weight.", "The d shell of Y is wide enough to take in part of the neighbours' states, so its weight in the filled states and at the Fermi level can be too high."], "structure": {"cell": {"a": 3.561, "c": 19.643}, "sites": [["Y", "1a", 0, 0, 0], ["Y", "1d", 0.5, 0.5, 0.5], ["Y", "2g", 0, 0, 0.1813], ["Y", "2g", 0, 0, 0.3621], ["Zn", "2h", 0.5, 0.5, 0.0921], ["Zn", "2h", 0.5, 0.5, 0.2719]], "relaxed_in": "r²SCAN", "starting_structure": "a calculated one from the Alexandria database"}, "values": {"filled_shells": {"Y 4d": {"electrons_per_atom": 2.3, "centre_eV": -1.39, "lower_mark_eV": -4.2, "upper_mark_eV": -0.2}, "Zn 3d": {"electrons_per_atom": 9.9, "centre_eV": -7.19, "lower_mark_eV": -7.3, "upper_mark_eV": -7.1}}, "states_at_the_fermi_level_per_eV_per_atom": 1.01, "mean_states_per_eV_per_atom_in_ranges_from_the_fermi_level": {"−1.5 to 0 eV": 0.8, "−0.3 to 0 eV": 1.05, "0 to 0.3 eV": 0.95, "0 to 1.5 eV": 0.81}, "shares_at_the_fermi_level_percent": {"Y 4d": 77, "Zn 3d": 1, "the rest": 22}, "states_at_the_fermi_level_per_eV_per_atom_of_its_element": {"Y 4d": 1.3, "Zn 3d": 0.022}}, "ground_state": {"method": "r²SCAN", "program": "our DFT code", "energy_above_hull_meV_per_atom": 24, "magnetic_order": "none"}, "notes_on_the_results": {"notes": ["Within 1.5 eV of the Fermi level the density of states, per eV and atom and averaged over about 0.1 eV, is highest (1.11) at −0.25 eV. Within 1.5 eV of the Fermi level it is lowest (0.61) at −0.70 eV."]}, "run_times": {"this_property": ["Our DFT code, r²SCAN single point with density of states (10 atoms, 300 k-points, 1,296-point k-mesh for the density of states): 19 s on 16 vCPUs (AMD EPYC)."]}}